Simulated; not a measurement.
{"formula": "C11H12CuMoN2O9P2", "space_group": "P-1", "property": "electric field gradients and quadrupole couplings", "method": {"name": "r²SCAN+rVV10", "program": "dft", "known_error": "In our tests on 74 crystals, none a known magnet or with a U, 83 quadrupole couplings lay typically 10% from the measured ones, but small ones can be far off, and in four salts with nearly degenerate d orbitals Fe's Mössbauer splittings were mostly 1.6 to 3 times too large."}, "notes": ["The gradients are for atoms at rest. Vzz is the tensor's principal value of largest size. A coupling is the size of eQVzz/h, for the isotope's tabulated quadrupole moment Q (Stone, IAEA, INDC(NDS)-0833, 2021). A site's number counts its element's sites in the structure's order.", "The gradients are those of the magnetic state, whose order, uneven filling of the orbitals or slight distortion can give a site a gradient or an asymmetry that the structure's symmetry forbids. Where it makes a site's atoms differ, the largest is given. An NQR line leaves out the hyperfine field of that order, which would split it.", "Our tests had no ²H, and no ¹⁴N in a molecule. Where water or a CH₃, NH₃ or NH₄ group turns, a measured coupling is an average, and can be far smaller.", "The remaining notes are on the crystal's structure and ground state.", "r²SCAN binds monovalent Cu in oxides too weakly against divalent Cu and the metal, by about 0.1 eV for each Cu atom in our test against measurement. So it makes Cu₂O unstable against CuO and Cu, though the real one is stable.", "Without a U, the gap in r²SCAN+rVV10 of a compound with moments on an open d shell can be several times too narrow.", "r²SCAN+rVV10 can choose the wrong magnetic order, or give one to a crystal that really has none."], "caution": "Some of these results are doubtful; see the notes after them.", "values": {"sites": {"N1": {"Vzz_1e21_V_per_m2": -5.61, "asymmetry": 0.03, "isotope": "14N", "quadrupole_coupling_size_MHz": 2.77, "highest_NQR_line_MHz": 2.1}, "N2": {"Vzz_1e21_V_per_m2": -5.62, "asymmetry": 0.03, "isotope": "14N", "quadrupole_coupling_size_MHz": 2.78, "highest_NQR_line_MHz": 2.1}, "H1": {"Vzz_1e21_V_per_m2": 2.84, "asymmetry": 0.01, "isotope": "2H", "quadrupole_coupling_size_MHz": 0.196, "highest_NQR_line_MHz": 0.148}, "H2": {"Vzz_1e21_V_per_m2": 2.78, "asymmetry": 0.06, "isotope": "2H", "quadrupole_coupling_size_MHz": 0.192, "highest_NQR_line_MHz": 0.147}, "H3": {"Vzz_1e21_V_per_m2": 2.75, "asymmetry": 0.05, "isotope": "2H", "quadrupole_coupling_size_MHz": 0.19, "highest_NQR_line_MHz": 0.145}, "H4": {"Vzz_1e21_V_per_m2": 2.85, "asymmetry": 0.03, "isotope": "2H", "quadrupole_coupling_size_MHz": 0.197, "highest_NQR_line_MHz": 0.149}, "H5": {"Vzz_1e21_V_per_m2": 2.23, "asymmetry": 0.16, "isotope": "2H", "quadrupole_coupling_size_MHz": 0.154, "highest_NQR_line_MHz": 0.122}, "H6": {"Vzz_1e21_V_per_m2": 3.21, "asymmetry": 0.13, "isotope": "2H", "quadrupole_coupling_size_MHz": 0.222, "highest_NQR_line_MHz": 0.173}, "H7": {"Vzz_1e21_V_per_m2": 2.68, "asymmetry": 0.01, "isotope": "2H", "quadrupole_coupling_size_MHz": 0.185, "highest_NQR_line_MHz": 0.139}, "H8": {"Vzz_1e21_V_per_m2": 2.77, "asymmetry": 0.07, "isotope": "2H", "quadrupole_coupling_size_MHz": 0.191, "highest_NQR_line_MHz": 0.147}, "H9": {"Vzz_1e21_V_per_m2": 2.81, "asymmetry": 0.08, "isotope": "2H", "quadrupole_coupling_size_MHz": 0.194, "highest_NQR_line_MHz": 0.15}, "H10": {"Vzz_1e21_V_per_m2": 2.77, "asymmetry": 0.06, "isotope": "2H", "quadrupole_coupling_size_MHz": 0.191, "highest_NQR_line_MHz": 0.146}, "H11": {"Vzz_1e21_V_per_m2": 2.9, "asymmetry": 0.03, "isotope": "2H", "quadrupole_coupling_size_MHz": 0.2, "highest_NQR_line_MHz": 0.152}, "H12": {"Vzz_1e21_V_per_m2": 2.82, "asymmetry": 0.06, "isotope": "2H", "quadrupole_coupling_size_MHz": 0.195, "highest_NQR_line_MHz": 0.149}, "Cu": {"Vzz_1e21_V_per_m2": -10.1, "asymmetry": 0.06, "Vzz_axis": "at 86° to its shortest bond (to O)", "isotope": "63Cu", "quadrupole_coupling_size_MHz": 53.8, "highest_NQR_line_MHz": 26.9}, "Mo": {"Vzz_1e21_V_per_m2": -7.59, "asymmetry": 0.48, "isotope": "95Mo", "quadrupole_coupling_size_MHz": 4.04, "highest_NQR_line_MHz": 1.16}, "C1": {"Vzz_1e21_V_per_m2": 3.38, "asymmetry": 0.15}, "C2": {"Vzz_1e21_V_per_m2": 3.21, "asymmetry": 0.94}, "C3": {"Vzz_1e21_V_per_m2": 4.21, "asymmetry": 0.06}, "C4": {"Vzz_1e21_V_per_m2": -0.38, "asymmetry": 0.93}, "C5": {"Vzz_1e21_V_per_m2": 3.17, "asymmetry": 0.23}, "C6": {"Vzz_1e21_V_per_m2": -2.33, "asymmetry": 0.97}, "C7": {"Vzz_1e21_V_per_m2": -2.25, "asymmetry": 0.89}, "C8": {"Vzz_1e21_V_per_m2": 3.22, "asymmetry": 0.21}, "C9": {"Vzz_1e21_V_per_m2": 3.42, "asymmetry": 0.89}, "C10": {"Vzz_1e21_V_per_m2": 3.73, "asymmetry": 0.12}, "C11": {"Vzz_1e21_V_per_m2": 3.48, "asymmetry": 0.14}, "P1": {"Vzz_1e21_V_per_m2": 4.13, "asymmetry": 0.69}, "P2": {"Vzz_1e21_V_per_m2": -2.43, "asymmetry": 0.88}, "O1": {"Vzz_1e21_V_per_m2": 9.74, "asymmetry": 0.31, "isotope": "17O", "quadrupole_coupling_size_MHz": 6.03, "highest_NQR_line_MHz": 1.78}, "O2": {"Vzz_1e21_V_per_m2": 7.91, "asymmetry": 0.08, "isotope": "17O", "quadrupole_coupling_size_MHz": 4.9, "highest_NQR_line_MHz": 1.47}, "O3": {"Vzz_1e21_V_per_m2": 9.73, "asymmetry": 0.25, "isotope": "17O", "quadrupole_coupling_size_MHz": 6.02, "highest_NQR_line_MHz": 1.78}, "O4": {"Vzz_1e21_V_per_m2": -11.2, "asymmetry": 0.7, "isotope": "17O", "quadrupole_coupling_size_MHz": 6.91, "highest_NQR_line_MHz": 1.92}, "O5": {"Vzz_1e21_V_per_m2": 8.38, "asymmetry": 0.7, "isotope": "17O", "quadrupole_coupling_size_MHz": 5.19, "highest_NQR_line_MHz": 1.44}, "O6": {"Vzz_1e21_V_per_m2": 5.16, "asymmetry": 0.3, "isotope": "17O", "quadrupole_coupling_size_MHz": 3.2, "highest_NQR_line_MHz": 0.943}, "O7": {"Vzz_1e21_V_per_m2": 8.96, "asymmetry": 0.26, "isotope": "17O", "quadrupole_coupling_size_MHz": 5.54, "highest_NQR_line_MHz": 1.64}, "O8": {"Vzz_1e21_V_per_m2": 5.6, "asymmetry": 0.25, "isotope": "17O", "quadrupole_coupling_size_MHz": 3.47, "highest_NQR_line_MHz": 1.03}, "O9": {"Vzz_1e21_V_per_m2": 9.79, "asymmetry": 0.21, "isotope": "17O", "quadrupole_coupling_size_MHz": 6.06, "highest_NQR_line_MHz": 1.8}}}, "structure": {"cell": {"a": 8, "b": 8.622, "c": 11.779, "alpha": 82.06, "beta": 76.99, "gamma": 75.06}, "sites": [["N", "2i", 0.1912, 0.3511, 0.4697], ["N", "2i", 0.3039, 0.5926, 0.3505], ["H", "2i", 0.0423, 0.3693, 0.0047], ["H", "2i", 0.0661, 0.0767, 0.6809], ["H", "2i", 0.116, 0.1444, 0.4612], ["H", "2i", 0.1194, 0.2639, 0.803], ["H", "2i", 0.1426, 0.887, 0.0798], ["H", "2i", 0.1753, 0.6941, 0.0869], ["H", "2i", 0.2152, 0.1988, 0.9683], ["H", "2i", 0.2157, 0.5113, 0.7088], ["H", "2i", 0.2978, 0.7128, 0.6115], ["H", "2i", 0.3808, 0.7028, 0.1875], ["H", "2i", 0.4077, 0.932, 0.482], ["H", "2i", 0.4495, 0.9292, 0.2643], ["Cu", "2i", 0.2382, 0.4095, 0.2996], ["Mo", "2i", 0.3281, 0.7715, 0.8629], ["C", "2i", 0.1116, 0.1831, 0.6407], ["C", "2i", 0.1378, 0.2192, 0.5206], ["C", "2i", 0.1395, 0.2895, 0.7091], ["C", "2i", 0.1581, 0.2884, 0.0321], ["C", "2i", 0.1938, 0.4273, 0.6564], ["C", "2i", 0.2203, 0.4544, 0.5351], ["C", "2i", 0.2817, 0.5922, 0.4677], ["C", "2i", 0.3172, 0.7138, 0.5176], ["C", "2i", 0.3635, 0.7102, 0.2805], ["C", "2i", 0.3787, 0.8365, 0.4444], ["C", "2i", 0.4025, 0.8356, 0.3243], ["P", "2i", 0.085, 0.1824, 0.1716], ["P", "2i", 0.3132, 0.405, 0.0321], ["O", "2i", 0.1231, 0.7589, 0.804], ["O", "2i", 0.1416, 0.0044, 0.1636], ["O", "2i", 0.1458, 0.2369, 0.2698], ["O", "2i", 0.148, 0.7928, 0.0349], ["O", "2i", 0.2496, 0.503, 0.1397], ["O", "2i", 0.2925, 0.9745, 0.8582], ["O", "2i", 0.3241, 0.5176, 0.921], ["O", "2i", 0.4796, 0.7218, 0.7363], ["O", "2i", 0.4893, 0.2794, 0.0373]], "relaxed_in": "r²SCAN+rVV10", "starting_structure": "a measured one from the Crystallography Open Database"}, "ground_state": {"method": "r²SCAN+rVV10", "program": "dft", "energy_above_hull_meV_per_atom": 182, "magnetic_order": "ferromagnetic", "kind_of_order_is_decided_in_this_method": false}, "notes_on_the_results": {"notes": ["By Löwdin's projections, Cu's d orbitals hold 9.27 electrons, and dxy + dx²−y² − (dxz + dyz)/2 − dz² is −0.56, with z along the axis of Vzz. These counts move charge from anions to cations, so they compare only between sites with like neighbours, and to about 0.03 electron. A positive imbalance makes Vzz more positive, but uneven p orbitals, which aren't counted, often outweigh it.", "Where the asymmetry is near 1, Vzz's sign and axis say little.", "The remaining notes are on the crystal's structure and ground state.", "The magnetic order is undecided, since the lowest states are too close to rank with confidence."]}, "run_times": {"this_property": ["r²SCAN+rVV10 single point with electric field gradients (76 atoms, 60 k-points, spin-polarised): 2.7 min on 16 vCPUs (AMD EPYC).", "r²SCAN+rVV10 single point (76 atoms, 60 k-points, spin-polarised): 2.9 min on 16 vCPUs (AMD EPYC).", "Together these used 90 vCPU-minutes."]}}